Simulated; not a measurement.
{"formula": "Ba3Au4Zn7", "space_group": "C2/m", "property": "optical response and colour of a metal", "method": {"name": "r²SCAN", "program": "dft", "known_error": "In our tests on 21 metals, its reflectance near 633 nm missed the measured one by 4 percentage points in the median, but by 19 to 28 in copper, TiN and AuAl₂, and in an earlier test by 38 in VN."}, "notes": ["The spectrum is that of independent particles, without local fields or spin–orbit coupling. The free electrons' damping isn't calculated, but taken as 0.1 eV. The transitions between bands are smeared by 0.1 eV, and their lifetimes, which would smooth peaks and dips, are left out.", "A reflectance is a flat surface's at normal incidence, and the colour is that of its mirror reflection in daylight. They and ε are means over polarisations. The film is free-standing and has that mean ε, and the sunlight is AM1.5G. The sphere is far smaller than the wavelength, and a value for a range is a mean over photon energy.", "r²SCAN puts the filled d bands of Au too high, so any transitions from them begin too low, in a true metal by some tenths of an eV.", "The lowest plasmon is taken as the first energy at which ε₁ rises through zero with an ε₂ under 2, or under 5 if that zero is sharp. The strongest peak of energy loss can lie far higher. Over 8 eV ε₁ often grazes zero, so the plasmon can be many eV wide, and another zero could have counted. Its energy hasn't been tested against measurement."], "caution": "The crystal's structure or ground state is in some doubt; see the notes after the results.", "values": {"unscreened_plasma_energy_of_free_electrons_eV": 3.51, "least_unscreened_plasma_energy_over_polarisations_eV": 2.46, "polarisation_of_plasmon_and_onset": "in the direction in which the crystal conducts best", "lowest_plasmon_eV": 8.32, "interband_onset_eV": null, "reflectance_percent": {"450 nm": 58, "550 nm": 59, "633 nm": 61, "650 nm": 62}, "permittivity_at_633_nm": {"ε1": -7.5, "ε2": 16}, "interband_ε2": {"0.5 eV": 75, "0.75 eV": 54, "1 eV": 39, "1.25 eV": 28, "1.5 eV": 24, "2 eV": 15, "3 eV": 8.5, "5 eV": 4.4}, "plasmonic_quality_−ε1/ε2_at_633_nm": 0.48, "colour_CIELAB": {"L*": 81, "a*": 1, "b*": 1, "C*": 2}, "sunlight_absorbed_by_an_opaque_piece_percent": 36, "daylight_through_a_10_nm_film_percent": 29, "width_of_hyperbolic_range_eV": 0.0, "absorption_of_a_small_sphere_in_water_um2_per_um3": {"400 to 700 nm": 20, "700 to 1350 nm": 5.1}, "mean_interband_ε2_from_800_to_2500_nm": 42}, "structure": {"cell": {"a": 17.903, "b": 4.403, "c": 9.377, "beta": 119.21}, "sites": [["Ba", "2a", 0, 0, 0], ["Ba", "4i", 0.2832, 0, 0.2912], ["Au", "4i", 0.1111, 0, 0.8179], ["Au", "4i", 0.3676, 0, 0.7296], ["Zn", "2c", 0, 0, 0.5], ["Zn", "4i", 0.1056, 0, 0.3952], ["Zn", "4i", 0.3539, 0, 1.0073], ["Zn", "4i", 0.5017, 0, 0.6584]], "relaxed_in": "r²SCAN", "starting_structure": "a guess, made by putting other elements into a known structure and scaling its cell"}, "ground_state": {"method": "r²SCAN", "program": "dft", "energy_above_hull_meV_per_atom": 63, "magnetic_order": "none"}, "notes_on_the_results": {"notes": ["The free electrons' plasma energy is 3.51 eV (4.3 along b, 3.5 at 4° from c and 2.5 nearly perpendicular to the bc plane). The plasmon is given for light polarised in the direction in which the crystal conducts best. With the transitions between bands, the lowest plasmon lies at 8.32 eV, where that polarisation's ε₁ rises through zero and ε₂, with the free electrons' part, is 1.8.", "For light polarised in the direction in which the crystal conducts best, the ε₂ of the transitions between bands is already over 1 at 0.3 eV, the lowest energy that is looked at, so no onset is given. A clear window, in which it stays under 1 just above the plasmon, is looked for only where the plasmon lies under 5 eV.", "At 633 nm, by axis, ε is −14 + 14i along b, −7.3 + 17i at 14° from c and −1.7 + 16i at 43° from a. Depending on the polarisation, the reflectance runs from 52 to 71%, a contrast of 19 points.", "The absorption of a small sphere of it in water has no strong, clear peak between 0.5 and 5 eV, but rises to 94 μm² per μm³ by 5 eV. The sphere's plasmon needs ε₁ near −3.5 and a small ε₂.", "From 1.21 eV to 1.49 eV, ε₁ is negative for one polarisation and positive for another. But to count as hyperbolic it has to be larger in size than ε₂ in both, and no such range is 0.05 eV wide. Within that stretch it comes nearest at 1.32 eV, where ε is −13 + 21i at 4° from c and 2.0 + 21i nearly perpendicular to the bc plane.", "The remaining notes are on the crystal's structure and ground state.", "The crystal's relaxation moved far from the starting structure."]}, "run_times": {"this_property": ["r²SCAN single point with independent-particle optics (14 atoms, 200 k-points, 100-point k-mesh for the optics, 203 bands, k·p interpolation between the k-points): 96 s on 16 vCPUs (Intel Xeon)."]}}